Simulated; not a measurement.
{"formula": "MgBeSn2As4", "space_group": "I-4", "property": "point defect", "of": {"defect": "Al on Sn's site", "site": ["Sn", "2d", 0, 0.5, 0.75]}, "method": {"name": "r²SCAN+rVV10 supercell at one k-point, searched from several starting structures in PBEsol, corrected for its size, and set against HSE06's band edges", "program": "VASP 6.6.1, with our DFT code for the band edges and the permittivity, and pydefect 0.10.1 for the correction", "known_error": "Twenty-four acceptors' levels were 0.26 eV from measured ones on average, and mostly too deep; formation energies were 0.5 eV off for Schottky and Frenkel pairs, nearly all in halides, and a like calculation of neutral oxygen vacancies was 0.8 eV off."}, "notes": ["Only the nearest neighbours are listed, so longer bonds may be left out.", "The remaining notes are on the crystal's structure and ground state.", "With spin–orbit coupling a gap in r²SCAN+rVV10 is usually too narrow, so it needn't be nearer the real one than the gap without."], "caution": "The crystal's structure or ground state is in some doubt; see the notes after the results.", "values": {"host_band_gap_eV": 1.27, "stable_charges": [0, -1], "transition_levels": [{"charges": "0/-1", "above_valence_band_eV": 0.04, "below_conduction_band_eV": 1.23, "kind": "shallow acceptor"}], "formation_energy_with_fermi_level_at_valence_band_top_eV": {"0": 0.95, "-1": 0.99}, "formation_energy_with_fermi_level_in_mid_gap_eV": 0.36, "growth_for_these_energies": {"favours_the_defect": "most", "chemical_potentials_from_elements_at_0_K_eV": {"Al": -1.15, "Sn": -0.22}, "in_equilibrium_with": ["the phases into which the crystal would decompose, in its place", "solid MgSnAs₂ from the Materials Project", "solid AlAs from the Materials Project", "solid Mg₃As₂ from the Materials Project", "solid MgAs₄ from the Materials Project"]}}, "structure": {"cell": {"a": 5.787, "c": 11.729}, "sites": [["Mg", "2a", 0, 0, 0], ["Be", "2c", 0, 0.5, 0.25], ["Sn", "2b", 0, 0, 0.5], ["Sn", "2d", 0, 0.5, 0.75], ["As", "8g", 0.2217, 0.273, 0.1341]], "relaxed_in": "r²SCAN+rVV10", "starting_structure": "a calculated one from the Open Quantum Materials Database"}, "ground_state": {"method": "r²SCAN+rVV10", "program": "our DFT code", "energy_above_hull_meV_per_atom": 23, "magnetic_order": "none"}, "notes_on_the_results": {"notes": ["Charges from +1 to −1 were calculated, in a supercell of 48 atoms whose images lie 10.9 Å apart. There, at one mean-value k-point, away from Γ, VASP relaxed eight defect structures with PBEsol, and then, with r²SCAN+rVV10, the best at each charge that the defect held. A relaxation stops, often at its first step in the second functional, once it is predicted to gain under 4 meV more in the first or 8 meV in the second, and that gain is counted. One that runs out of steps may have up to 50 meV left. The size correction (after Kumagai and Oba) uses a static permittivity of 13.0 to 13.3 by axis. Of two sites it is on the one that is lowest at a charge of −1, by 0.00 eV in PBEsol. Its other charges were started only there, and on another site its levels may differ.", "Aligned by the mean electrostatic potential, HSE06's valence-band top lies 0.18 eV below r²SCAN+rVV10's, and its conduction-band bottom 0.17 eV above r²SCAN+rVV10's, whose gap is 0.91 eV with the supercell's settings. These values leave out spin–orbit coupling, which narrows the ground state's gap by 0.10 eV. Unless it is said below, a deep level stays put while those edges move, so its depth changes by that edge's shift.", "The level (0/−1) is shallow: no deeper state of its hole was found by a search that began in PBEsol, and a hydrogen-like model with a calculated band mass of 0.46 free-electron masses binds it by roughly 0.037 eV.", "At a charge of −1, it has 4 As at 2.48 Å, where Sn had 4 As at 2.63 Å.", "These energies put the crystal 23 meV per atom above its competing phases of other formulas, which is within the functional's error, so it is taken as level with them, which narrows the chemical potentials' range or fixes them.", "With the Fermi level less than 0.28 eV below the conduction-band bottom its energy is below zero, so it would form until it had pushed the Fermi level back.", "The remaining notes are on the crystal's structure and ground state.", "At its size, the gap in r²SCAN+rVV10 is typically 20 to 40% too narrow, by our tests, and can be under half the real one."]}, "run_times": {"this_property": ["Our DFT code, r²SCAN single point, 2 runs (8 atoms): 7 s (200 k-points) and 8 s (4×4×4 k-mesh) on 4 vCPUs.", "Our DFT code, r²SCAN single point with band energies, 2 runs (8 atoms, 128 k-points): 10 s (bands at 8 k-points) and 16 s (bands at 97 k-points) on 4 vCPUs.", "Our DFT code, HSE06 single point with band energies (8 atoms, 75 k-points, bands at 2 k-points): 49 s on 16 vCPUs (AMD EPYC).", "Our DFT code, r²SCAN single point with band energies (8 atoms, 5×5×5 k-mesh, bands at 4 k-points): 8 s on 4 vCPUs (Intel Xeon 6975P-C).", "Our DFT code, r²SCAN DFPT Γ-point phonons, permittivity and Born charges with their ground state (8 atoms, 128 k-points, 9×9×9 k-mesh for the density and further k-points of its own for the field's response): 9.2 min on 4 vCPUs (Intel Xeon Platinum 8259CL).", "pydefect, finite-size charge corrections, 7 runs: 2 to 3 s each on 4 vCPUs (AMD EPYC), summing to 19 s.", "Its runs, timed or not, include those on the perfect crystal, and any on an element, but not those behind its hull of competing phases."]}}